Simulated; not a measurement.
{"formula": "Ag2TeSe2S", "space_group": "Cmc2_1", "property": "orbital make-up of the electronic states", "method": {"name": "r²SCAN+rVV10, with Löwdin's projections of the states", "program": "our DFT code", "known_error": "In our tests on 61 crystals, our DFT code and VASP agreed within 0.05 eV on a centre and 1 point on a share nine times in ten, but another choice of orbitals often changes a share by 10 to 60% of itself, and typically moves a centre by 0.1 eV, or by 0.3 for an early metal's d and 0.7 for a metal's p."}, "notes": ["Our DFT code projects the states on free atoms' orbitals, made orthogonal by Löwdin's method, and our own script averages over energy, so counts and shares are approximate.", "A shell's centre is the mean energy of the middle 80% of its filled states, over all its element's atoms, and its marks are the means around their 10% and 90% points. Its count includes its share of the bonds, so a formally empty shell has one too.", "The shares of the highest filled and the lowest empty state are means over any states that are degenerate with them. Those within 0.3 eV can differ, since a flatter band nearby can outweigh that state.", "The rest of the states lies in shells that aren't named, such as most elements' outer s, or in no orbital, as between the atoms. Most metals' empty p shells aren't projected on, so their neighbours' counts and shares take in part of that weight.", "These states are calculated without spin–orbit coupling, which would split Se 4p and Te 5p.", "The remaining notes are on the crystal's structure and ground state.", "r²SCAN+rVV10 puts Cu's and Ag's filled d levels too high, so such a compound's gap is typically 0.6 to 1.1 eV too narrow, and can close."], "caution": "The crystal's structure or ground state is in some doubt; see the notes after the results.", "values": {"filled_shells": {"Ag 4d": {"electrons_per_atom": 9.8, "centre_eV": -3.36, "lower_mark_eV": -4.4, "upper_mark_eV": -1.7}, "Te 5s": {"electrons_per_atom": 1.8, "centre_eV": -12.1, "lower_mark_eV": -14.9, "upper_mark_eV": -5.8}, "Te 5p": {"electrons_per_atom": 3.3, "centre_eV": null, "lower_mark_eV": null, "upper_mark_eV": -1.9}, "Se 4p": {"electrons_per_atom": 4.6, "centre_eV": -2.75, "lower_mark_eV": -5.3, "upper_mark_eV": -0.4}, "S 3p": {"electrons_per_atom": 4.7, "centre_eV": -2.92, "lower_mark_eV": -5.7, "upper_mark_eV": -0.6}}, "shares_within_0.3_eV_of_the_valence_band_top_percent": {"Se 4p": 56, "Ag 4d": 23, "S 3p": 15, "Te 5p": 2, "Te 5s": 1, "the rest": 3}, "shares_within_0.3_eV_of_the_conduction_band_bottom_percent": {"Se 4p": 39, "Te 5p": 31, "S 3p": 8, "Te 5s": 5, "Ag 4d": 4, "the rest": 14}, "shares_of_the_highest_filled_state_percent": {"Se 4p": 56, "Ag 4d": 23, "S 3p": 19, "the rest": 2}, "shares_of_the_lowest_empty_state_percent": {"Se 4p": 35, "Te 5p": 32, "S 3p": 8, "Ag 4d": 5, "Te 5s": 4, "the rest": 16}}, "structure": {"cell": {"a": 11.324, "b": 8.804, "c": 6.571}, "sites": [["Ag", "8b", 0.1424, 0.1488, 0], ["Te", "4a", 0, 0.2918, 0.4685], ["Se", "8b", 0.1824, 0.1361, 0.3963], ["S", "4a", 0, 0.3232, 0.8306]], "relaxed_in": "r²SCAN+rVV10", "starting_structure": "a calculated one from the Alexandria database"}, "ground_state": {"method": "r²SCAN+rVV10", "program": "our DFT code", "energy_above_hull_meV_per_atom": 63, "magnetic_order": "none"}, "notes_on_the_results": {"notes": ["Part of Te 5p lies far down, among the s bands, which pull its lower mark down to −10.5 eV, and can pull its centre too, which comes out at −4.61 eV, so neither is given as a value.", "Energies are from the valence-band top, and states are counted down to −12 eV, or −17 for Te 5s, Te 5p, Se 4p and S 3p. A shell may have gaps between its marks, so its centre is a mean and needn't be a level. Weight in a distant band can pull a mark far out, and the centre too.", "The remaining notes are on the crystal's structure and ground state.", "Another structure of this formula, one from OQMD in space group Cc, lies 60 meV per atom below the crystal."]}, "run_times": {"this_property": ["Our DFT code, r²SCAN+rVV10 single point with density of states (12 atoms, 4×4×4 k-mesh, 576-point k-mesh for the density of states): 49 s on 16 vCPUs (AMD EPYC)."]}}